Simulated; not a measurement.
{"step": "RhCl3* + Al* → RhCl2* + AlCl*", "face": "RhAl(110)", "about": "Part of a network of reactions for the thermal atomic layer deposition of RhAl on itself. The slab was cut from the crystal at rev-vdW-DF2's lattice (a = 2.990 Å), and is 6.4 Å thick, with its lowest 50% of atoms held and Al and Rh outermost. In rev-vdW-DF2 it had the lowest surface energy of 8 endings of 5 low-index faces that aren't polar, each in its smallest cell, at chemical potentials midway between those of the film's equilibria with its two neighbouring solids. In rev-vdW-DF2's tests of this slab with Cl, CO and an adatom, a finer k-mesh than the energies' moved an energy of adsorption by up to 0.04 eV (2.3%), a wider cell (where the site was the same) by 0.009 eV (0.5%), and more held layers by 0.06 eV (3.7%), where the percentages are of those energies' mean size.", "method": "Plane-wave PAW DFT in our DFT code. rev-vdW-DF2 made the structures and vibrations, from starts that learned potentials proposed, and r²SCAN+rVV10, optB88-vdW and RPBE are single points on those structures. optB88-vdW is close kin to rev-vdW-DF2, so their agreement shows little, and RPBE has no dispersion, so it binds large fragments too weakly. A star marks what is adsorbed. Each fragment is alone in its cell on a clean face, where a film that grows is crowded and rough. Energies are electronic, with no zero-point energy unless they say so. The slab is Al32Rh32, with its lowest 32 atoms held, in a cell of 1.01 nm² by 25 Å, with a dipole correction. Its k-mesh is 2×2 shifted for structures and 3×3 for energies, which are extrapolated from a Gaussian smearing of 0.2 eV. Each energy had a search for lower electronic states. rev-vdW-DF2's also tested for a magnet, and the other methods have spin only where it found one. Wavenumbers are with the slab held still, so by the reduced mass the stretch of a bond to one of its atoms is too low, by up to about half where that atom is much the lighter. Reactants and products are each at their lowest found, and apart, from runs that aren't among those timed here. For a metal complex that any cycle doses, a whole silane, H2, O2, O3 and N2O, that is only among the forms in which it lands from the gas. Atoms count as bonded within 1.22 times the sum of their covalent radii plus 0.1 Å, and hollows of different stacking aren't told apart.", "search": "The learned potential PET-MAD began 18 scans and 40 guesses with the bonds half made, and refined the lowest, which it also tried at 24 other places. Another learned potential climbed from 32 copies of the lowest tops. DFT tried 3 of the lowest paths, and a lower one may exist. Moves between sites and conformers are taken to be faster than the step. One calculator jumped between all these structures, which is the likely cause of any warning on its trajectory's energy.", "known_errors": ["Against 15 barriers of small molecules on Ru, Rh, Ir and NiAl, derived from measurements (three are those of functionals that match molecular beams, one of them RPBE), the mean absolute error was 0.41 eV (46% of the mean size) in rev-vdW-DF2, 0.50 (55%) in r²SCAN+rVV10, 0.35 (39%) in optB88-vdW and 0.16 (18%) in RPBE. On average rev-vdW-DF2 put the 7 from the gas 0.56 eV (77%) too low, the 5 splittings on the surface 0.29 eV (31%) too low and the 3 recombinations 0.28 eV (22%) too high. In rev-vdW-DF2, 29 differences between them of over 0.2 eV (0.87 on average) were 58% off, and 86% had the right sign. So rev-vdW-DF2 missed our pass mark (0.2 eV and 25%, with differences under 50% off and 85% right in sign). RPBE met it. Trends between faces are barely tested. No measured case had a halogen, a precursor or a large ligand, or was on Mo or a silicide.", "In all 26 whole reactions that were checked against tabulated enthalpies (of metal halides, carbonyls and RuO₄), all four methods put the way from the gaseous precursor to the film too far uphill, by a mean 1.6 to 1.9 eV a molecule (47% to 57% of the mean size). Their spread doesn't show this error, and how it's shared among the steps is unknown.", "A random 162 steps were searched again on PET-MAD alone, about three times as hard and from another seed. In rev-vdW-DF2 its top was over 0.1 eV lower (about 14% of a typical barrier) in 24, and that much higher in 11. Only 10 of the lower ones were converged saddles that lead to the products, and those were at most 0.5 eV lower.", "As a test of the program alone, VASP made r²SCAN+rVV10 single points on the same structures for 1099 steps of smaller fragments without spin. Its barriers differed from our DFT code's by a mean 0.004 eV (0.6% of their mean size), and by at most 0.03."], "outcome": "In DFT a rough band between a minimum of the reactants and one of the products showed no saddle above both, so the top is the highest minimum on it.", "top_above_the_reactants_eV": {"rev-vdW-DF2": -0.47, "r²SCAN+rVV10": -0.41, "optB88-vdW": -0.46, "RPBE": -0.65, "range": "0.24 eV, 48% of their mean size (0.06 eV without RPBE)"}, "reaction_energy_eV": {"rev-vdW-DF2": -1.7, "r²SCAN+rVV10": -1.72, "optB88-vdW": -1.74, "RPBE": -2.14, "range": "0.44 eV, 24% of their mean size (0.04 eV without RPBE)", "signs": "agree"}, "rates": {"about": "By transition-state theory, at kT/h over the highest in free energy of the top and the two sides, with no tunnelling, diffusion or count of equivalent paths. Where two fragments meet, a constant is per site, and is to be multiplied by both coverages. The adsorbate's atoms vibrate harmonically on a rigid slab, with imaginary modes and those under 50 cm⁻¹ raised to that, which understates the entropy of what is loosely bound.", "°C": [200, 300, 400], "forward": "In every method its free energy only falls, so it's at the theory's ceiling of kT/h, about 1e13 per s.", "backward": {"rev-vdW-DF2_zero_point_change_to_the_top_eV": 0.0, "rev-vdW-DF2_prefactor_over_the_top_at_300_°C_per_s": "7.0e+12", "log10_rate_constant_per_s": {"rev-vdW-DF2": [-5.1, -1.9, 0.4], "r²SCAN+rVV10": [-5.4, -2.1, 0.2], "optB88-vdW": [-5.5, -2.2, 0.1], "RPBE": [-9.8, -5.8, -2.9], "range": [4.7, 3.9, 3.3], "range_without_RPBE": [0.4, 0.3, 0.3]}}}, "in_rev-vdW-DF2": {"apart": {"RhCl3*": "Rh to 2 Al and 1 Rh; Cl to 1 Rh; Cl to 1 Al and 1 Rh (×2)", "Al*": "Al to 2 Al and 2 Rh", "AlCl*": "Al to 2 Al and 2 Rh", "RhCl2*": "Rh to 2 Al and 2 Rh; Cl to 1 Rh (×2)"}, "along_the_path": {"before": {"eV_against_the_top_on_the_structures_mesh": 0.0, "parting_Rh1–Cl2_Å": 2.31, "forming_Cl2–Al5_Å": 3.99, "bonded": "Rh to 2 Al and 2 Rh; Cl to 1 Al and 1 Rh (×2); Al to 2 Al and 2 Rh"}, "top": {"eV_against_the_top_on_the_structures_mesh": 0.0, "parting_Rh1–Cl2_Å": 2.31, "forming_Cl2–Al5_Å": 3.99, "bonded": "Rh to 2 Al and 2 Rh; Cl to 1 Al and 1 Rh (×2); Al to 2 Al and 2 Rh"}, "after": {"eV_against_the_top_on_the_structures_mesh": -1.36, "parting_Rh1–Cl2_Å": 3.74, "forming_Cl2–Al5_Å": 2.12, "bonded": "Rh to 2 Al and 2 Rh; Cl to 1 Al and 1 Rh (×2); Al to 2 Al and 2 Rh"}}, "at_the_top": {"bonds_to_the_slab_Å": {"Rh1–Al(s)": [2.54, 2.58], "Rh1–Rh(s)": [2.99, 3.11], "Cl3–Rh(s)": [2.56], "Cl3–Al(s)": [2.66], "Cl4–Rh(s)": [2.57], "Cl4–Al(s)": [2.59], "Al5–Rh(s)": [2.41, 2.49], "Al5–Al(s)": [2.77, 2.96]}, "own_bonds_Å": {"Rh1–Cl2": 2.31, "Rh1–Cl3": 2.43, "Rh1–Cl4": 2.44, "Rh1–Al5": 2.41}, "bader_charge_e": -0.63, "bader_charges_e": {"Rh1": -0.57, "Cl2": -0.44, "Cl3": -0.47, "Cl4": -0.49, "Al5": 1.34}, "work_function_eV": {"clean": 5.05, "with_it": 5.67}, "d_band_centre_of_the_bonded_atoms_when_clean_eV": -1.61, "largest_move_of_a_slab_atom_Å": 0.16, "wavenumbers_cm-1": "10i 50 71 86 107 120 131 169 192 200 215 248 274 303 326", "structure_Å": "Rh1 0.00 0.00 1.97; Cl2 -0.83 0.11 4.12; Cl3 -0.02 2.42 2.10; Cl4 -0.31 -2.41 2.13; Al5 2.40 0.16 1.79; Al(s) 0.76 1.24 -0.16; Al(s) -1.01 -1.19 -0.04; Rh(s) -1.86 1.25 -0.19; Rh(s) 1.70 -1.19 -0.18; Rh(s) -0.15 3.66 -0.14; Rh(s) 0.02 -3.62 -0.12; Al(s) 4.29 -1.24 -0.02; Rh(s) 3.38 1.24 -0.13"}}, "notes": ["Another path has a saddle in rev-vdW-DF2, at +0.17 eV from this top.", "In rev-vdW-DF2, r²SCAN+rVV10, optB88-vdW, RPBE the top lies below the reactants or the products, so the barrier is only the rise to the higher of those."], "notes_on_the_results": {"doubts": ["The minimum just before the top, with the reactants side by side, lies 0.40 eV below them apart, so the barrier from there is that much higher."]}, "run_times": ["a search for a fragment's poses with the learned potential PET-MAD (68 atoms): 1,139 s on 16 vCPUs (Intel Xeon).", "a search for a step's saddles with the learned potential PET-MAD (69 atoms): 1,636 s on 16 vCPUs (Intel Xeon).", "rev-vdW-DF2 search for a saddle and its ends in our DFT code, with the learned potential PET-MAD choosing the steps, 2 runs (69 atoms): 315 to 1,347 s each on 16 vCPUs (AMD EPYC, Intel Xeon).", "rev-vdW-DF2 relaxation of a slab in our DFT code (64 atoms): 21 s on 16 vCPUs (AMD EPYC).", "rev-vdW-DF2 single point on a slab in our DFT code, with a search for lower electronic states, 3 runs (64 to 69 atoms): 12 to 172 s each on 16 vCPUs (AMD EPYC).", "r²SCAN+rVV10 single point on a slab in our DFT code, with a search for lower electronic states, 2 runs (64 to 69 atoms): 72 to 78 s each on 16 vCPUs (AMD EPYC).", "optB88-vdW single point on a slab in our DFT code, with a search for lower electronic states, 2 runs (64 to 69 atoms): 21 to 48 s each on 16 vCPUs (AMD EPYC).", "RPBE single point on a slab in our DFT code, with a search for lower electronic states, 2 runs (64 to 69 atoms): 18 to 21 s each on 16 vCPUs (AMD EPYC).", "searches for saddles and their ends with a learned potential, and not DFT (69 atoms): 19 s on one shared H100.", "rev-vdW-DF2 force constants of an adsorbate by finite differences in our DFT code (69 atoms): 352 s on 16 vCPUs (Intel Xeon)."]}